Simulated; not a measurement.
{"formula": "Sc2Co3Al", "space_group": "P6_3/mmc", "property": "magnetic ordering temperature, exchange couplings and magnons", "method": {"name": "r²SCAN linear response, with a classical Monte Carlo", "program": "The DFT code and UppASD 6.0.2"}, "notes": ["The spins are turned slightly, with all the electrons free to relax, and the energy is mapped on E = −Σ J e·e over pairs of unit vectors, so a positive J favours parallel spins.", "The Curie–Weiss temperature is much rougher than an ordering temperature, and can have the wrong sign where couplings compete.", "A coupling's neighbours are the number of such pairs that an atom of its first site has, on average.", "The remaining notes are on the crystal's structure and ground state.", "r²SCAN can give a metal moments that are too large, or that the real one lacks, and can choose the wrong order."], "structure": {"cell": {"a": 4.972, "c": 8.207}, "sites": [["Sc", "4f", "1/3", "2/3", 0.0685], ["Co", "6h", 0.8271, 0.6542, 0.25], ["Al", "2a", 0, 0, 0]], "relaxed_in": "r²SCAN", "starting_structure": "a calculated one from the Alexandria database"}, "values": {"curie_temperature_K": 808, "mean_field_temperature_K": 1340, "curie_weiss_temperature_K": 1340, "model_keeps_the_order": true, "magnon_bandwidth_meV": 883, "spin_wave_stiffness_meV_Å2": 691, "exchange_stiffness_pJ_per_m": 12, "mean_spins_with_what_they_induce_μB": {"Co": 1.22}, "chief_couplings": [{"pair": "Co–Co", "distance_Å": 2.39, "neighbours": 2, "J_meV": 100.7}, {"pair": "Co–Co", "distance_Å": 2.58, "neighbours": 2, "J_meV": 53.3}, {"pair": "Co–Co", "distance_Å": 4.36, "neighbours": 4, "J_meV": -2.7}, {"pair": "Co–Co", "distance_Å": 4.97, "neighbours": 4, "J_meV": 2.9}, {"pair": "Co–Co", "distance_Å": 4.97, "neighbours": 6, "J_meV": 1.0}, {"pair": "Co–Co", "distance_Å": 5.07, "neighbours": 2, "J_meV": 9.1}, {"pair": "Co–Co", "distance_Å": 5.56, "neighbours": 8, "J_meV": 1.3}]}, "ground_state": {"method": "r²SCAN", "program": "dft", "energy_above_hull_meV_per_atom": 0, "magnetic_order": "ferromagnetic"}, "notes_on_the_results": {"notes": ["In this calculation it is a metal. The moment on Sc (0.36 μB) counts as induced, and not as a spin. Induced moments are by Hirshfeld's partitioning.", "All of one atom's couplings add up to: Co +347 meV. The model fades them out between 12 and 24 Å, and each sum is of the faded ones, though the chief couplings are given whole.", "In the model this order is stable against every small turn, so no spiral, canting or other order lies lower.", "The magnons are from linear spin-wave theory without anisotropy. Their stiffness is the geometric mean of three principal values that run from 290 to 1100 meV Å². The higher magnons would be broadened by the electrons' spin flips.", "The response is on a k-mesh of 600 points, with a smearing of 0.1 eV.", "A metal's distant couplings converge slowly. In our test on 142 metals of up to 16 atoms, by the force theorem, a k-mesh 1.5 times as fine, with the couplings faded out by 36 Å, changed the mean-field temperature by a median 1%. It changed those stiffnesses and magnon speeds that we would give as values by a median 3%, and one in ten by over 14%, and it reversed the order's stability against small turns in 9 of the metals."]}, "run_times": {"this_property": ["r²SCAN single point (12 atoms, 144 k-points, spin-polarised, light settings): 8 s on 4 vCPUs (AMD EPYC).", "r²SCAN single point with exchange couplings (12 atoms, 600 k-points, spin-polarised): 32 min on 4 vCPUs (Intel Xeon).", "UppASD, classical Heisenberg Monte Carlo temperature scan with the model's ground state and spin waves (6 spins and 5,976 couplings per cell, supercells of some thousands of spins): 9.0 min on 4 vCPUs (Intel Xeon).", "Together these used 2.8 vCPU-hours."]}}